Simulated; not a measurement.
{"formula": "Y2Pd3AuAl4", "space_group": "P-4m2", "property": "orbital make-up of the electronic states", "method": {"name": "r²SCAN, with Löwdin's projections of the states", "program": "our DFT code", "known_error": "In our tests on 61 crystals, our DFT code and VASP agreed within 0.05 eV on a centre and 1 point on a share nine times in ten, but another choice of orbitals often changes a share by 10 to 60% of itself, and typically moves a centre by 0.1 eV, or by 0.3 for an early metal's d and 0.7 for a metal's p."}, "notes": ["Our DFT code projects the states on free atoms' orbitals, made orthogonal by Löwdin's method, and our own script averages over energy, so counts and shares are approximate.", "A shell's centre is the mean energy of the middle 80% of its filled states, over all its element's atoms, and its marks are the means around their 10% and 90% points. Its count includes its share of the bonds, so a formally empty shell has one too.", "Energies are from the Fermi level, and states are counted down to −12 eV, or −17 for Y 4d and Al 3p. A shell may have gaps between its marks, so its centre is a mean and needn't be a level. Weight in a distant band can pull a mark far out, and the centre too.", "Densities of states are of both spins, and are converged to about 5%, except beside narrow peaks and in dips. Those at the Fermi level are averaged over about 0.1 eV, so beside a steep edge they take in its tail.", "The rest of the states lies in shells that aren't named, such as most elements' outer s, or in no orbital, as between the atoms. Most metals' empty p shells aren't projected on, so their neighbours' counts and shares take in part of that weight.", "The d shell of Y is wide enough to take in part of the neighbours' states, so its weight in the filled states and at the Fermi level can be too high.", "These states are calculated without spin–orbit coupling, which would split Au 5d."], "structure": {"cell": {"a": 4.268, "c": 10.257}, "sites": [["Y", "2g", 0, 0.5, 0.2528], ["Pd", "1a", 0, 0, 0], ["Pd", "2g", 0, 0.5, 0.6304], ["Au", "1b", 0.5, 0.5, 0], ["Al", "1c", 0.5, 0.5, 0.5], ["Al", "1d", 0, 0, 0.5], ["Al", "2g", 0, 0.5, 0.8668]], "relaxed_in": "r²SCAN", "starting_structure": "a calculated one from the Alexandria database"}, "values": {"filled_shells": {"Y 4d": {"electrons_per_atom": 1.9, "centre_eV": -2.19, "lower_mark_eV": -6.1, "upper_mark_eV": -0.2}, "Pd 4d": {"electrons_per_atom": 9.3, "centre_eV": -3.73, "lower_mark_eV": -5.1, "upper_mark_eV": -2.4}, "Au 5d": {"electrons_per_atom": 9.6, "centre_eV": -5.56, "lower_mark_eV": -6.6, "upper_mark_eV": -3.7}, "Al 3p": {"electrons_per_atom": 2.3, "centre_eV": -2.94, "lower_mark_eV": -6.4, "upper_mark_eV": -0.3}}, "states_at_the_fermi_level_per_eV_per_atom": 0.6, "mean_states_per_eV_per_atom_in_ranges_from_the_fermi_level": {"−1.5 to 0 eV": 0.51, "−0.3 to 0 eV": 0.66, "0 to 0.3 eV": 0.55, "0 to 1.5 eV": 0.41}, "shares_at_the_fermi_level_percent": {"Al 3p": 39, "Y 4d": 35, "Pd 4d": 12, "Au 5d": 2, "the rest": 12}, "states_at_the_fermi_level_per_eV_per_atom_of_its_element": {"Y 4d": 1.05, "Pd 4d": 0.23, "Au 5d": 0.12, "Al 3p": 0.58}}, "ground_state": {"method": "r²SCAN", "program": "our DFT code", "energy_above_hull_meV_per_atom": 61, "magnetic_order": "none"}, "notes_on_the_results": {"notes": ["Within 1.5 eV of the Fermi level the density of states, per eV and atom and averaged over about 0.1 eV, is highest (0.67) at −0.15 eV. It stays above half of that from −1.43 to +0.88 eV. Within 1.5 eV of the Fermi level it is lowest (0.31) at the lower end of that range."]}, "run_times": {"this_property": ["Our DFT code, r²SCAN single point with density of states (10 atoms, 256 k-points, 1,575-point k-mesh for the density of states): 23 s on 16 vCPUs (AMD EPYC)."]}}